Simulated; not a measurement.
{"fragment": "SiF3I", "formula": "SiF3I", "face": "CoSi₂(111)", "about": "Part of a network of reactions for the thermal atomic layer deposition of CoSi2 on itself. The slab was cut from the crystal at rev-vdW-DF2's lattice (a = 5.349 Å), and is 10.7 Å thick, with its lowest 50% of atoms held and Si outermost. In rev-vdW-DF2 it had the lowest surface energy of 18 endings of 9 low-index faces that aren't polar, each in its smallest cell, at chemical potentials midway between those of the film's equilibria with its two neighbouring solids. In rev-vdW-DF2's tests of this slab with Cl, CO and an adatom, a finer k-mesh than the energies' moved an energy of adsorption by up to 0.02 eV (1.6%), a wider cell (where the site was the same) by 0.01 eV (1.2%), and more held layers by 0.09 eV (7.5%), where the percentages are of those energies' mean size.", "method": "Plane-wave PAW DFT. rev-vdW-DF2 made the structures and vibrations, from starts that learned potentials proposed, and r²SCAN+rVV10, optB88-vdW and RPBE are single points on those structures. optB88-vdW is close kin to rev-vdW-DF2, so their agreement shows little, and RPBE has no dispersion, so it binds large fragments too weakly. A star marks what is adsorbed. Each fragment is alone in its cell on a clean face, where a film that grows is crowded and rough. Energies are electronic, with no zero-point energy unless they say so. The slab is Co36Si72, with its lowest 54 atoms held, in a cell of 1.12 nm² by 30 Å, with a dipole correction. Its k-mesh is 2×2 shifted for structures and 3×3 shifted for energies, which are extrapolated from a Gaussian smearing of 0.2 eV. Each energy had a search for lower electronic states. rev-vdW-DF2's also tested for a magnet, and the other methods have spin only where it found one. Free molecules and solids were relaxed in rev-vdW-DF2 too, in cells and meshes of their own, and each method has one cutoff for them and the slab. Atoms count as bonded within 1.22 times the sum of their covalent radii plus 0.1 Å, and hollows of different stacking aren't told apart. Wavenumbers are with the slab held still, so by the reduced mass the stretch of a bond to one of its atoms is too low, by up to about half where that atom is much the lighter.", "search": "The learned potential PET-MAD relaxed 112 starts, which were made by bringing the free molecule down onto the face, so a form that lies behind a barrier isn't among them. It then tried 96 changes to the lowest. Another learned potential relaxed 144 more starts. DFT relaxed 5 of the proposed structures.", "known_errors": ["Against 9 binding energies of H, O and small molecules on Ru, Rh and Ir, derived from measurements, the mean absolute error was 0.33 eV (29% of the mean size) in rev-vdW-DF2, 0.49 (43%) in r²SCAN+rVV10, 0.33 (29%) in optB88-vdW and 0.29 (25%) in RPBE. In rev-vdW-DF2, all of them were too strong. RPBE's error is mostly that of NH₃ and two alkanes, which it binds too weakly or not at all. In rev-vdW-DF2, 7 differences between them of over 0.2 eV (0.61 on average) were 25% off, and 100% had the right sign. So rev-vdW-DF2 missed our pass mark (0.2 eV and 25%, with differences under 50% off and 85% right in sign). Trends between faces are barely tested. No measured case had a halogen, a precursor or a large ligand, or was on Mo or a compound.", "A random 75 early fragments were searched again, about three times as hard and from another seed. In rev-vdW-DF2 that found a state over 0.1 eV lower (3% of a mean formation energy) in 6 of them, by at most 0.8 eV. The larger ones among them had had about 50 to 65 starts on PET-MAD, where later ones have 112."], "adsorption_energy_eV": {"reaction": "SiF3I(g) → SiF3I*", "rev-vdW-DF2": -0.33, "r²SCAN+rVV10": -0.36, "optB88-vdW": -0.42, "RPBE": 0.15, "range": "0.57 eV, 181% of their mean size (0.09 eV without RPBE)", "signs": "differ, but only by RPBE's"}, "formation_energy_eV": {"reaction": "3 HF(g) + SiH4(g) + HI(g) → SiF3I* + 4 H2(g)", "rev-vdW-DF2": -4.75, "r²SCAN+rVV10": -5.09, "optB88-vdW": -5.02, "RPBE": -3.83, "range": "1.26 eV, 27% of their mean size (0.34 eV without RPBE)", "signs": "agree"}, "desorption": {"about": "Whole, by detailed balance with an ideal gas, assuming that every collision sticks with no barrier, on 15 sites a nm². It may react sooner. The adsorbate's atoms vibrate harmonically on a rigid slab, with imaginary modes and those under 50 cm⁻¹ raised to that, which understates the entropy of what is loosely bound.", "°C": [200, 300, 400], "rev-vdW-DF2_zero_point_change_on_adsorbing_eV": 0.02, "free_energy_of_adsorption_at_10_Pa_eV": {"rev-vdW-DF2": [0.9, 1.14, 1.38], "r²SCAN+rVV10": [0.87, 1.11, 1.34], "optB88-vdW": [0.8, 1.04, 1.28]}, "log10_rate_constant_per_s": {"rev-vdW-DF2": [13.3, 13.7, 14.0], "r²SCAN+rVV10": [13.0, 13.4, 13.7], "optB88-vdW": [12.3, 12.9, 13.3], "range": [1.0, 0.8, 0.7]}, "unbound_at_this_structure_or_too_weakly_bound_for_a_rate_in": ["RPBE"]}, "in_rev-vdW-DF2": {"bonded": "no bond to the slab", "bonds_to_the_slab_Å": "none, and the nearest contact is 3.57 Å", "own_bonds_Å": {"F1–Si2": 1.58, "Si2–F3": 1.58, "Si2–F4": 1.58, "Si2–I5": 2.4}, "bader_charge_e": -0.03, "bader_charges_e": {"F1": -0.85, "Si2": 3.02, "F3": -0.84, "F4": -0.85, "I5": -0.51}, "work_function_eV": {"clean": 5.15, "with_it": 5.14}, "largest_move_of_a_slab_atom_Å": 0.01, "wavenumbers_cm-1": "7 10 13 25 33 38 167 169 229 303 309 446 804 937 944", "poses_and_their_eV_above_it_on_the_structures_mesh": [["no bond to the slab", 0.0], ["no bond to the slab", 0.02]], "structure_Å": "F1 0.00 0.00 3.15; Si2 1.23 -0.76 3.79; F3 0.92 -0.97 5.33; F4 1.32 -2.20 3.12; I5 3.27 0.47 3.48"}, "run_times": ["a search for a fragment's poses with the learned potential PET-MAD (113 atoms): 933 s on 16 vCPUs (Intel Xeon).", "relaxations with a learned potential, and not DFT (113 atoms): 16 s on one shared H100.", "rev-vdW-DF2 relaxation of a slab, 6 runs (108 to 113 atoms): 32 to 306 s each on 16 vCPUs (AMD EPYC, Intel Xeon).", "rev-vdW-DF2 single point on a slab, with a search for lower electronic states, 3 runs (108 to 113 atoms): 27 to 418 s each on 16 vCPUs (AMD EPYC).", "r²SCAN+rVV10 single point on a slab, with a search for lower electronic states, 2 runs (108 to 113 atoms): 159 to 301 s each on 16 vCPUs (AMD EPYC, Intel Xeon).", "optB88-vdW single point on a slab, with a search for lower electronic states, 2 runs (108 to 113 atoms): 43 to 193 s each on 16 vCPUs (AMD EPYC, Intel Xeon).", "RPBE single point on a slab, with a search for lower electronic states, 2 runs (108 to 113 atoms): 37 to 38 s each on 16 vCPUs (AMD EPYC).", "rev-vdW-DF2 force constants of an adsorbate by finite differences in the DFT code (113 atoms): 879 s on 16 vCPUs (Intel Xeon)."]}